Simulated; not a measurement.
{"material": "amorphous Ge₃₆Si₅Se₅₉", "family": "infrared chalcogenide glasses", "design": {"base": "Se", "second": "Ge", "second_percent": 36, "third": "Si", "third_percent": 5, "fourth": null, "fourth_percent": 0}, "nominal_atomic_percent": {"Ge": 36.0, "Se": 59.0, "Si": 5.0}, "method": "One cell of this glass, which learned potentials quenched from the melt and DFT then relaxed. One cell's values scatter about the glass's. The melts were cooled under a load, which was chosen to bring six trial glasses near their measured densities. So fast a quench leaves more disorder than a real glass has, and the composition may really crystallise or unmix. VASP then calculated the cells in r²SCAN+rVV10 at one k-point, without spin. A cell counts as relaxed if no force is over 0.15 eV/Å. A learned potential proposes how the ions follow a strain or a field, and directions in which it slides are pinned. That can leave one cell's modulus a fifth too high. The moduli are Voigt's averages, an upper bound. Neighbours are counted within 0.4 Å of the sum of their covalent radii but not across four-membered rings, and their means are over the atoms. The mean bond length averages each kind of bond's median. The formation energy is from the elements' crystals and molecules, whose runs had their own cutoff and k-meshes, with no correction. The electrons' responses are plain r²SCAN's. The spectrum is of independent electrons on a finer mesh, with the empty bands raised by HSE06's shift. Tauc's line is fitted where α is 100,000 to 400,000 per cm. The index is at 1550 nm, from that spectrum alone. The index leaves out the defects' absorption, below the Tauc gap or under 0.25 eV in r²SCAN. A nearly gapless cell's index can be a fifth from the others'.", "check_against_measurements": {"summary": "Against measurements on chalcogenide films and glasses, this method's mean error, and its root-mean-square error in a change, were: density 3% low and 4% (32 cases, and 1 with no value); Young's modulus 14% low and 20% (32 cases); index 7% high and 11% (18 cases); dielectric constant κ 4% high and 24% (8 cases, and 2 with no value); Tauc gap 22% low and 29% (27 cases). Over amorphous materials of all sorts, they were 1% high and 2% for 50 bond lengths, and 1% high and 13% for 53 coordination numbers. Between like materials the Tauc gap did no better than predicting no change. There were too few cases to judge dielectric constant κ. No formation energy or thermal conductivity was compared.", "properties": {"density": {"bar": "met", "least_change_taken_as_resolved": "10%"}, "Young's modulus": {"bar": "missed, with an error in a change of 20%, against a bar of 13% and 44% for predicting no change", "least_change_taken_as_resolved": "22%"}, "refractive index": {"bar": "missed, with an error in a change of 11%, against a bar of 3.5% and 22% for predicting no change", "least_change_taken_as_resolved": "13%"}, "mean bond length": {"bar": "missed, with an error in a change of 2.7% among films, against a bar of 2% and 22% for predicting no change", "least_change_taken_as_resolved": "4%"}, "mean coordination number": {"bar": "missed, with an error in a change of 13% (15% among films), against a bar of 10% and 69% for predicting no change", "least_change_taken_as_resolved": "17%"}}, "failed": {"Tauc gap, between like materials": "an error in a change of 29%, against a bar of 9% and 24% for predicting no change"}}, "atoms_in_the_cell": {"Ge": 36, "Se": 59, "Si": 5}, "density_g_per_cm3": 4.465, "youngs_modulus_gpa": 23.228, "mean_coordination": 2.78, "mean_bond_length_angstrom": 2.405, "formation_energy_ev_per_atom": -0.197, "static_dielectric_constant": 15.041, "refractive_index": 2.827, "tauc_gap_ev": 1.428, "bulk_modulus_gpa": 17.867, "shear_modulus_gpa": 9.05, "electronic_dielectric_constant": 7.646, "hse06_gap_between_levels_at_gamma_ev": 1.396, "failures": [], "structure_from_the_learned_potential": {"cubic_cell_side_angstrom": 13.942, "positions_angstrom": {"Ge": [[4.294, 8.893, 3.678], [3.487, 6.532, 10.376], [12.001, 1.765, 3.967], [9.595, 3.913, 10.21], [5.542, 0.911, 4.68], [2.01, 0.263, 11.825], [7.203, 9.994, 5.796], [12.836, 8.258, 9.274], [3.786, 1.858, 1.42], [10.381, 6.595, 11.544], [7.87, 1.904, 7.673], [11.337, 10.058, 4.027], [1.215, 2.557, 8.405], [10.142, 7.322, 3.142], [6.22, 7.95, 8.942], [0.936, 5.115, 8.687], [7.222, 10.991, 11.594], [11.036, 11.386, 7.281], [4.001, 1.149, 6.547], [0.386, 12.629, 1.174], [3.453, 2.677, 9.647], [1.182, 9.178, 1.757], [10.112, 12.318, 10.54], [10.08, 4.889, 6.993], [4.241, 5.144, 6.786], [3.705, 8.578, 8.944], [7.101, 2.518, 2.016], [7.984, 0.863, 11.644], [8.889, 5.241, 0.765], [4.084, 9.326, 11.386], [10.455, 9.23, 13.82], [13.712, 13.48, 9.345], [4.625, 6.232, 1.341], [9.524, 13.889, 0.386], [8.278, 3.299, 4.307], [12.304, 2.051, 1.504]], "Se": [[9.526, 9.463, 2.239], [13.054, 11.754, 11.112], [8.185, 6.068, 3.049], [7.573, 4.175, 6.595], [1.108, 7.054, 0.702], [6.534, 9.693, 3.511], [12.33, 7.98, 11.613], [2.493, 12.577, 10.059], [5.045, 2.913, 3.49], [13.575, 1.206, 5.656], [3.806, 1.816, 11.872], [11.701, 6.412, 1.585], [10.64, 2.867, 8.377], [1.902, 9.579, 12.381], [9.362, 11.221, 5.479], [10.83, 9.398, 8.554], [0.202, 8.529, 3.828], [9.977, 2.359, 1.164], [5.16, 1.22, 8.571], [13.618, 3.636, 0.335], [0.068, 1.373, 11.097], [0.958, 12.364, 3.48], [4.835, 12.917, 3.512], [2.422, 13.128, 13.938], [3.108, 9.904, 5.47], [3.07, 4.258, 0.736], [3.429, 9.941, 1.679], [5.977, 11.711, 6.956], [1.055, 9.423, 8.838], [9.063, 6.169, 9.548], [0.511, 4.878, 3.797], [11.017, 7.849, 5.211], [12.582, 13.933, 0.33], [13.478, 10.483, 0.621], [6.521, 4.388, 0.527], [8.969, 11.212, 13.18], [7.119, 7.814, 6.713], [7.51, 12.983, 10.14], [7.864, 0.808, 5.199], [7.733, 9.683, 9.692], [2.615, 13.164, 6.548], [4.784, 4.709, 9.384], [4.041, 6.574, 3.802], [2.188, 6.449, 7.118], [7.067, 0.472, 13.751], [5.172, 11.034, 12.68], [11.021, 4.354, 12.027], [10.829, 13.466, 8.336], [10.715, 3.672, 4.648], [13.2, 11.343, 6.27], [1.388, 5.652, 10.982], [7.452, 2.999, 10.726], [4.754, 7.181, 12.305], [11.089, 13.477, 3.841], [8.76, 7.492, 13.055], [2.695, 3.117, 6.296], [12.736, 6.138, 8.196], [10.343, 0.627, 11.874], [1.729, 1.654, 2.787]], "Si": [[4.212, 11.897, 5.514], [13.768, 6.667, 2.556], [13.133, 13.084, 4.773], [1.233, 3.681, 2.002], [1.111, 10.837, 10.702]]}}, "structure_relaxed_by_dft": {"cubic_cell_side_angstrom": 14.023, "positions_angstrom": {"Ge": [[4.383, 9.079, 3.613], [3.364, 6.65, 10.322], [12.068, 1.783, 4.032], [9.591, 3.771, 10.304], [5.615, 1.004, 4.835], [1.874, 0.361, 11.933], [7.258, 10.109, 5.827], [13.06, 8.314, 9.216], [3.839, 1.906, 1.622], [10.349, 6.545, 11.597], [7.912, 1.991, 7.648], [11.417, 10.143, 4.036], [1.17, 2.54, 8.405], [10.266, 7.381, 3.113], [6.332, 7.814, 8.942], [0.782, 5.058, 8.683], [7.296, 10.901, 11.633], [11.103, 11.284, 7.359], [4.053, 1.204, 6.703], [0.37, 12.717, 1.188], [3.321, 2.749, 9.755], [1.22, 9.268, 1.653], [10.158, 12.294, 10.738], [10.342, 5.008, 7.224], [4.107, 5.285, 6.861], [3.961, 8.823, 9.13], [7.139, 2.543, 2.177], [7.995, 0.753, 11.794], [8.886, 5.241, 0.791], [4.15, 9.321, 11.561], [10.538, 9.204, 13.829], [13.718, 13.481, 9.161], [4.646, 6.318, 1.408], [9.567, 13.91, 0.493], [8.397, 3.365, 4.381], [12.381, 2.043, 1.567]], "Se": [[9.641, 9.524, 2.243], [13.28, 11.477, 10.643], [8.276, 6.167, 3.078], [7.531, 4.2, 6.551], [1.123, 7.123, 0.626], [6.636, 9.879, 3.508], [12.086, 8.07, 11.57], [2.738, 12.899, 10.277], [5.14, 3.033, 3.664], [13.621, 1.161, 5.73], [3.516, 2.098, 12.045], [11.781, 6.435, 1.514], [10.565, 2.749, 8.387], [1.905, 9.669, 12.273], [9.423, 11.333, 5.521], [10.843, 9.21, 8.353], [0.186, 8.648, 3.715], [10.066, 2.307, 1.176], [5.108, 1.345, 8.781], [13.756, 3.58, 0.383], [13.854, 1.196, 11.11], [0.904, 12.387, 3.491], [4.896, 13.12, 3.592], [2.382, 13.339, 0.056], [3.152, 10.054, 5.375], [3.115, 4.307, 0.874], [3.468, 10.064, 1.59], [6.0, 11.787, 7.022], [1.984, 10.047, 8.517], [8.994, 5.999, 9.639], [0.503, 5.018, 3.803], [11.196, 7.891, 5.174], [12.613, 13.997, 0.396], [13.595, 10.583, 0.511], [6.489, 4.433, 0.679], [8.988, 11.189, 13.259], [7.225, 7.926, 6.669], [7.614, 12.949, 10.234], [7.977, 0.841, 5.197], [7.867, 9.594, 9.773], [2.675, 13.297, 6.624], [4.669, 4.77, 9.406], [4.109, 6.756, 3.833], [1.982, 6.474, 7.161], [7.065, 0.391, 13.878], [5.312, 10.96, 12.839], [11.054, 4.295, 12.071], [11.007, 13.397, 8.464], [10.858, 3.746, 4.733], [13.27, 11.346, 6.293], [1.253, 5.796, 10.94], [7.454, 2.904, 10.913], [4.697, 7.105, 12.287], [11.14, 13.572, 3.885], [8.735, 7.397, 13.173], [2.682, 3.139, 6.393], [12.545, 5.885, 8.503], [10.357, 0.549, 12.0], [1.75, 1.724, 2.947]], "Si": [[4.252, 12.041, 5.554], [13.836, 6.752, 2.475], [13.185, 13.121, 4.818], [1.249, 3.719, 2.094], [1.456, 11.015, 10.522]]}}, "run_times": ["melt and quench on a learned NEP in LAMMPS, and an anneal on PET-MAD-S 1.6, 6 runs (100 atoms): 1,373 to 1,543 s each on 4 vCPUs (AMD EPYC).", "r²SCAN+rVV10 relaxation in VASP, 6 runs (100 atoms): 387 to 2,736 s each on 16 vCPUs (AMD EPYC, Intel Xeon).", "r²SCAN response to a field in VASP, 4 runs (100 atoms): 1,198 to 2,202 s each on 16 vCPUs (AMD EPYC, Intel Xeon).", "r²SCAN+rVV10 force constants in VASP, 4 runs (100 atoms): 414 to 1,277 s each on 16 vCPUs (AMD EPYC, Intel Xeon).", "r²SCAN+rVV10 elastic constants in VASP, 6 runs (100 atoms): 524 to 1,778 s each on 16 vCPUs (AMD EPYC, Intel Xeon).", "HSE06 levels in VASP, 4 runs (100 atoms): 163 to 257 s each on 16 vCPUs (AMD EPYC, Intel Xeon).", "r²SCAN optical spectrum in VASP, 4 runs (100 atoms): 541 to 1,480 s each on 16 vCPUs (AMD EPYC)."]}